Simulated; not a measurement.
{"formula": "Ca3PbCl8", "space_group": "R-3m", "property": "Bader charges", "method": {"name": "r²SCAN+rVV10, with Bader's analysis of the density", "program": "our DFT code", "known_error": "In our tests on over 100 crystals, our DFT code's and VASP's mean charges of an element differed by 0.01 e in the median, and by about 0.3 e at most, in perchlorates, where our DFT code's match a calculation with all the electrons."}, "notes": ["Sites are numbered by element in the order of the structure's list, and are given only where an element's atoms differ by 0.05 e or more.", "A Bader charge is not an oxidation state: in a salt it's usually smaller, and in an alloy it also counts how the atoms share the space.", "Our own script averages the atoms' charges, and gives any maximum of the density on a bond between two like atoms of a non-metal or metalloid to those atoms.", "The values leave out spin–orbit coupling.", "The remaining notes are on the crystal's structure and ground state.", "Without spin–orbit coupling, the gap in r²SCAN+rVV10 of a halide of Tl or Pb is typically about 10% too narrow.", "With spin–orbit coupling a gap in r²SCAN+rVV10 is usually too narrow, so it needn't be nearer the real one than the gap without."], "values": {"mean_charges_e": {"Ca": 1.61, "Pb": 1.33, "Cl": -0.77}, "charges_of_unlike_sites_e": {"Cl1": -0.81, "Cl2": -0.76}, "mean_basin_volumes_Å3": {"Ca": 13.4, "Pb": 23.9, "Cl": 33.3}}, "structure": {"cell": {"a": 8.379, "c": 16.567}, "sites": [["Ca", "9d", 0.5, 0, 0.5], ["Pb", "3b", 0, 0, 0.5], ["Cl", "6c", 0, 0, 0.2498], ["Cl", "18h", 0.1592, 0.8408, 0.0831]], "relaxed_in": "r²SCAN+rVV10", "starting_structure": "a calculated one from the Alexandria database"}, "ground_state": {"method": "r²SCAN+rVV10", "program": "our DFT code", "energy_above_hull_meV_per_atom": 44, "magnetic_order": "none"}, "run_times": {"this_property": ["Our DFT code, r²SCAN+rVV10 single point with Bader charges (12 atoms, 5×5×5 k-mesh): 23 s on 4 vCPUs (Intel Xeon)."]}}